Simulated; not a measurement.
{"formula": "SrLaCuTe3", "space_group": "Cmcm", "property": "lattice thermal conductivity", "of": {"temperature_K": 300}, "method": {"name": "harmonic phonons by finite displacements in r²SCAN+rVV10", "program": "Our DFT code for the forces and phonopy 4.13 for the interpolation, with our own scripts for the force constants and sums", "known_error": "In our tests of r²SCAN, 11 of 136 crystals with a measured structure had an imaginary mode, and in 7 crystals whose lowest mode was at 20i to 73i cm⁻¹, VASP's lay within 9 cm⁻¹ of it."}, "notes": ["Wavevectors q are in the reciprocal axes of the conventional cell. After ≡ comes the shortest equivalent one.", "The values leave out spin–orbit coupling.", "The remaining notes are on the crystal's structure and ground state.", "r²SCAN+rVV10 puts Cu's and Ag's filled d levels too high, so such a compound's gap is typically 0.6 to 1.1 eV too narrow, and can close.", "With spin–orbit coupling a gap in r²SCAN+rVV10 is usually too narrow, so it needn't be nearer the real one than the gap without."], "caution": "Some of these results are doubtful; see the notes after them.", "values": {"conductivity_W_per_m_K": null}, "structure": {"cell": {"a": 4.43, "b": 14.425, "c": 11.858}, "sites": [["Sr", "4c", 0, 0.2481, 0.25], ["La", "4a", 0, 0, 0], ["Cu", "4c", 0, 0.5302, 0.25], ["Te", "4c", 0, 0.9219, 0.25], ["Te", "8f", 0, 0.3545, 0.5773]], "relaxed_in": "r²SCAN+rVV10", "starting_structure": "a calculated one from the Open Quantum Materials Database"}, "ground_state": {"method": "r²SCAN+rVV10", "program": "our DFT code", "energy_above_hull_meV_per_atom": 39, "magnetic_order": "none"}, "notes_on_the_results": {"notes": ["No conductivity was calculated, since the Boltzmann equation needs every phonon to be real.", "There are imaginary modes at 1 of the 6 wavevectors that were calculated. The lowest calculated mode is 17i cm⁻¹ at the zone-boundary point q = (1, 0, 0) ≡ (0, 1, 0). It has 49% of its kinetic energy on Te, 28% on Sr and 20% on La, and moves the atoms mostly along c. Sr moves furthest. So the crystal would probably distort at 0 K, unless zero-point motion prevents it. Heat can make such a structure stable, which harmonic phonons can't show."]}, "run_times": {"this_property": ["Our DFT code, r²SCAN+rVV10 single point (12 atoms, 96 k-points): 35 s on 4 vCPUs (AMD EPYC).", "Our DFT code, r²SCAN+rVV10 single point, 55 runs: from 18 s (12 atoms, 96 k-points) to 60 s (24 atoms, 48 k-points) on 16 vCPUs (AMD EPYC), summing to 38 min.", "Our DFT code, r²SCAN DFPT permittivity and Born charges with their ground state (12 atoms, 80 k-points, further k-points of its own for the field's response): 82 s on 16 vCPUs (AMD EPYC).", "phonopy, phonon spectrum and thermal properties from given force constants (12 atoms): 6 s on 4 vCPUs (Intel Xeon).", "phonopy, phonon density of states from given force constants (12 atoms): 3 s on 4 vCPUs (Intel Xeon).", "Together these used 11 vCPU-hours."]}}